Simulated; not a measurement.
{"material": "ZnS₀.₁₈₇₅Se₀.₈₁₂₅/GaAs₀.₈₁₂₅P₀.₁₈₇₅ on Ge(110)", "family": "junctions between semiconductors of different families", "design": {"substrate": "Ge", "face": "110", "first": "ZnS0.1875Se0.8125", "second": "GaAs0.8125P0.1875"}, "junction": "ZnS₀.₁₈₇₅Se₀.₈₁₂₅/GaAs₀.₈₁₂₅P₀.₁₈₇₅ on Ge(110)", "substrate": "Ge", "face": "110", "method": "VASP. Each layer is strained to the substrate's lattice and relaxed in r²SCAN+rVV10. Its band edges are HSE06's, plus the shift that spin–orbit coupling gives the valence edge in r²SCAN. A superlattice of the two, relaxed in r²SCAN, lines them up. An alloy's conduction edge is the centre of its lowest unfolded valley. Its valence edge comes from the centre of its cell's three top levels, split again by the standard three-band formula, with its parents' calculated splitting under this strain and the cell's own strength of spin–orbit coupling.", "check_against_measurements": {"summary": "Against 14 measured junctions between families, the barrier for holes missed by 0.38 eV on average and by up to 0.75. Ten have germanium or its tin alloy as one side, six of them from one laboratory, and all ten steps came out too large in size. Only two join a III–V to a II–VI, and both came out about 0.2 eV too small. The other two, with silicon and copper chloride, came out 0.6 eV too small, and silicon-rich layers were left out of these rules after that was seen. Ten were measured on (001), where the offset depends on the interface's make-up, and all were calculated on (110). Barriers for electrons missed by 0.34 on average, their changes were no better than predicting none, and the gaps weren't scored.", "properties": {"barrier for holes": {"bar": "missed, with values 0.38 eV off on average against a bar of 0.34, though its error in a change is 0.17 where predicting no change has 0.49", "least_change_taken_as_resolved": "0.65 eV"}}, "failed": {"barrier for electrons": "an error in a change of 0.34 eV, against a bar of 0.17 and 0.33 for predicting no change"}}, "limits": "The atoms are at rest and the interfaces abrupt. Each layer is taken as coherent and uniform, whether or not it could be grown so. This method's gaps are mostly too small, by up to about 0.3 eV in cubic III–V compounds, 0.5 in cubic II–VI ones and 0.9 in ZnO, so it can close a narrow gap that is really open. Real interfaces between families mix and dope each other, which is left out. Against the centre of the top levels in cells of 256 atoms, in r²SCAN without spin–orbit coupling, an alloy's valence edge was mostly within 0.04 eV, but up to 0.12 too low in alloys of very unlike anions, whose highest, partly localised level lay up to 0.18 above it. The small cell also mixes the valleys, so the conduction edge can lie 0.3 eV above the cell's lowest level, and is then uncertain by about 0.1.", "definition": "A barrier is the step in energy that a carrier meets in passing from the first layer into the second, as the mean of the superlattice's two interfaces. For electrons it is the second layer's conduction edge less the first's, and for holes the first layer's valence edge less the second's.", "barriers_eV": {"HSE06": {"electrons": 0.044, "holes": -0.971}, "HSE06 with spin–orbit coupling": {"electrons": 0.044, "holes": -0.964}}, "alignment_as_calculated": "of type II, with electrons in the first layer and holes in the second, whose edges lie 1.40 eV apart, though its smaller barrier is near enough to zero for the method's error to change the type", "first_layer": {"material": "ZnS0.1875Se0.8125", "cell": "one special quasirandom structure of 32 atoms", "unstrained_a_by_Vegards_law_A": 5.595, "mean_strain_in_plane_percent": 0.98, "strain_along_growth_axis_percent": -0.7, "mean_tensile_stress_in_plane_GPa": 1.3, "mean_bond_lengths_A": {"Zn–S": 2.358, "Zn–Se": 2.451}, "band_gap_eV": {"HSE06": 2.442, "HSE06 with spin–orbit coupling": 2.36}, "HSE06_valleys_above_conduction_edge_eV": {"Γ": [0.0], "L": [1.18, 1.18, 1.32, 1.32], "X": [1.37, 1.38, 1.38], "Δ": [1.49, 1.51, 1.49]}, "splitting_of_top_two_valence_bands_from_its_parents_under_this_strain_eV": 0.072, "small_cells_own_highest_level_above_the_valence_edge_eV": 0.006, "structure_before_relaxing": {"cell_A": [[7.99, 0.0, 0.0], [0.0, 11.3, 0.0], [0.0, 0.0, 7.866]], "symbols": ["Zn", "S", "Zn", "S", "Zn", "Se", "Zn", "Se", "Zn", "S", "Zn", "Se", "Zn", "Se", "Zn", "Se", "Zn", "Se", "Zn", "Se", "Zn", "Se", "Zn", "Se", "Zn", "Se", "Zn", "Se", "Zn", "Se", "Zn", "Se"], "positions_A": [[0.0, 0.0, 0.983], [0.0, 1.412, 2.95], [1.998, 2.825, 2.95], [1.998, 4.238, 0.983], [0.0, 0.0, 4.916], [0.0, 1.412, 6.883], [1.998, 2.825, 6.883], [1.998, 4.238, 4.916], [0.0, 5.65, 0.983], [0.0, 7.062, 2.95], [1.998, 8.475, 2.95], [1.998, 9.888, 0.983], [0.0, 5.65, 4.916], [0.0, 7.062, 6.883], [1.998, 8.475, 6.883], [1.998, 9.888, 4.916], [3.995, 0.0, 0.983], [3.995, 1.412, 2.95], [5.993, 2.825, 2.95], [5.993, 4.238, 0.983], [3.995, 0.0, 4.916], [3.995, 1.412, 6.883], [5.993, 2.825, 6.883], [5.993, 4.238, 4.916], [3.995, 5.65, 0.983], [3.995, 7.062, 2.95], [5.993, 8.475, 2.95], [5.993, 9.888, 0.983], [3.995, 5.65, 4.916], [3.995, 7.062, 6.883], [5.993, 8.475, 6.883], [5.993, 9.888, 4.916]]}, "structure_after_relaxing": {"cell_A": [[7.99, 0.0, 0.0], [0.0, 11.3, 0.0], [0.0, 0.0, 7.857]], "symbols": ["Zn", "S", "Zn", "S", "Zn", "Se", "Zn", "Se", "Zn", "S", "Zn", "Se", "Zn", "Se", "Zn", "Se", "Zn", "Se", "Zn", "Se", "Zn", "Se", "Zn", "Se", "Zn", "Se", "Zn", "Se", "Zn", "Se", "Zn", "Se"], "positions_A": [[0.002, 0.047, 1.045], [0.014, 1.437, 2.937], [1.934, 2.822, 2.888], [1.973, 4.243, 1.006], [0.011, 0.056, 4.845], [0.014, 1.429, 6.881], [1.982, 2.885, 6.941], [1.977, 4.24, 4.894], [0.06, 5.639, 1.044], [0.009, 7.051, 2.933], [1.933, 8.412, 2.945], [1.978, 9.895, 1.002], [0.005, 5.693, 4.847], [0.006, 7.046, 6.887], [1.983, 8.476, 6.875], [1.977, 9.893, 4.889], [3.996, -0.017, 0.995], [3.985, 1.448, 2.94], [6.06, 2.767, 2.941], [6.01, 4.251, 1.002], [3.985, -0.006, 4.899], [3.983, 1.44, 6.884], [6.008, 2.83, 6.878], [6.015, 4.245, 4.89], [3.928, 5.573, 0.996], [3.987, 7.061, 2.933], [6.058, 8.403, 2.937], [6.015, 9.897, 1.002], [3.992, 5.628, 4.899], [3.986, 7.052, 6.889], [6.005, 8.469, 6.881], [6.013, 9.896, 4.888]]}}, "second_layer": {"material": "GaAs0.8125P0.1875", "cell": "one special quasirandom structure of 32 atoms", "unstrained_a_by_Vegards_law_A": 5.611, "mean_strain_in_plane_percent": 0.7, "strain_along_growth_axis_percent": -0.46, "mean_tensile_stress_in_plane_GPa": 1.2, "mean_bond_lengths_A": {"Ga–As": 2.45, "Ga–P": 2.385}, "band_gap_eV": {"HSE06": 1.515, "HSE06 with spin–orbit coupling": 1.44}, "HSE06_valleys_above_conduction_edge_eV": {"Γ": [0.0], "L": [0.22, 0.22, 0.34, 0.34], "Δ": [0.48, 0.48, 0.5], "X": [0.51, 0.51, 0.51]}, "splitting_of_top_two_valence_bands_from_its_parents_under_this_strain_eV": 0.053, "small_cells_own_highest_level_above_the_valence_edge_eV": 0.005, "structure_before_relaxing": {"cell_A": [[7.99, 0.0, 0.0], [0.0, 11.3, 0.0], [0.0, 0.0, 7.902]], "symbols": ["Ga", "As", "Ga", "As", "Ga", "As", "Ga", "As", "Ga", "As", "Ga", "As", "Ga", "As", "Ga", "P", "Ga", "As", "Ga", "As", "Ga", "As", "Ga", "P", "Ga", "As", "Ga", "As", "Ga", "As", "Ga", "P"], "positions_A": [[0.0, 0.0, 0.988], [0.0, 1.412, 2.963], [1.998, 2.825, 2.963], [1.998, 4.238, 0.988], [0.0, 0.0, 4.939], [0.0, 1.412, 6.914], [1.998, 2.825, 6.914], [1.998, 4.238, 4.939], [0.0, 5.65, 0.988], [0.0, 7.062, 2.963], [1.998, 8.475, 2.963], [1.998, 9.888, 0.988], [0.0, 5.65, 4.939], [0.0, 7.062, 6.914], [1.998, 8.475, 6.914], [1.998, 9.888, 4.939], [3.995, 0.0, 0.988], [3.995, 1.412, 2.963], [5.993, 2.825, 2.963], [5.993, 4.238, 0.988], [3.995, 0.0, 4.939], [3.995, 1.412, 6.914], [5.993, 2.825, 6.914], [5.993, 4.238, 4.939], [3.995, 5.65, 0.988], [3.995, 7.062, 2.963], [5.993, 8.475, 2.963], [5.993, 9.888, 0.988], [3.995, 5.65, 4.939], [3.995, 7.062, 6.914], [5.993, 8.475, 6.914], [5.993, 9.888, 4.939]]}, "structure_after_relaxing": {"cell_A": [[7.99, 0.0, 0.0], [0.0, 11.3, 0.0], [0.0, 0.0, 7.899]], "symbols": ["Ga", "As", "Ga", "As", "Ga", "As", "Ga", "As", "Ga", "As", "Ga", "As", "Ga", "As", "Ga", "P", "Ga", "As", "Ga", "As", "Ga", "As", "Ga", "P", "Ga", "As", "Ga", "As", "Ga", "As", "Ga", "P"], "positions_A": [[-0.007, 0.008, 0.987], [-0.008, 1.405, 2.986], [1.998, 2.807, 2.974], [1.998, 4.24, 0.987], [-0.001, -0.078, 4.937], [-0.008, 1.405, 6.887], [1.998, 2.807, 6.899], [1.998, 4.246, 4.937], [-0.001, 5.668, 0.987], [-0.007, 7.079, 2.984], [1.998, 8.497, 3.016], [1.998, 9.891, 0.987], [-0.047, 5.612, 4.937], [-0.007, 7.079, 6.889], [1.998, 8.497, 6.857], [1.998, 9.891, 4.937], [4.002, 0.008, 0.987], [4.004, 1.405, 2.986], [5.993, 2.845, 3.013], [5.993, 4.242, 0.987], [3.996, -0.078, 4.937], [4.004, 1.405, 6.887], [5.993, 2.845, 6.86], [5.993, 4.241, 4.937], [3.996, 5.668, 0.987], [4.002, 7.079, 2.984], [5.993, 8.506, 3.007], [5.993, 9.892, 0.987], [4.042, 5.612, 4.937], [4.002, 7.079, 6.889], [5.993, 8.506, 6.866], [5.993, 9.89, 4.937]]}}, "superlattice_before_relaxing": {"cell_A": [[7.99, 0.0, 0.0], [0.0, 11.3, 0.0], [0.0, 0.0, 31.512]], "symbols": ["Zn", "S", "Zn", "S", "Zn", "Se", "Zn", "Se", "Zn", "S", "Zn", "Se", "Zn", "Se", "Zn", "Se", "Zn", "Se", "Zn", "Se", "Zn", "Se", "Zn", "Se", "Zn", "Se", "Zn", "Se", "Zn", "Se", "Zn", "Se", "Zn", "S", "Zn", "S", "Zn", "Se", "Zn", "Se", "Zn", "S", "Zn", "Se", "Zn", "Se", "Zn", "Se", "Zn", "Se", "Zn", "Se", "Zn", "Se", "Zn", "Se", "Zn", "Se", "Zn", "Se", "Zn", "Se", "Zn", "Se", "Ga", "As", "Ga", "As", "Ga", "As", "Ga", "As", "Ga", "As", "Ga", "As", "Ga", "As", "Ga", "P", "Ga", "As", "Ga", "As", "Ga", "As", "Ga", "P", "Ga", "As", "Ga", "As", "Ga", "As", "Ga", "P", "Ga", "As", "Ga", "As", "Ga", "As", "Ga", "As", "Ga", "As", "Ga", "As", "Ga", "As", "Ga", "P", "Ga", "As", "Ga", "As", "Ga", "As", "Ga", "P", "Ga", "As", "Ga", "As", "Ga", "As", "Ga", "P"], "positions_A": [[0.002, 0.047, 1.045], [0.014, 1.437, 2.937], [1.934, 2.822, 2.888], [1.973, 4.243, 1.006], [0.011, 0.056, 4.845], [0.014, 1.429, 6.881], [1.982, 2.885, 6.941], [1.977, 4.24, 4.894], [0.06, 5.639, 1.044], [0.009, 7.051, 2.933], [1.933, 8.412, 2.945], [1.978, 9.895, 1.002], [0.005, 5.693, 4.847], [0.006, 7.046, 6.887], [1.983, 8.476, 6.875], [1.977, 9.893, 4.889], [3.996, 11.283, 0.995], [3.985, 1.448, 2.94], [6.06, 2.767, 2.941], [6.01, 4.251, 1.002], [3.985, 11.294, 4.899], [3.983, 1.44, 6.884], [6.008, 2.83, 6.878], [6.015, 4.245, 4.89], [3.928, 5.573, 0.996], [3.987, 7.061, 2.933], [6.058, 8.403, 2.937], [6.015, 9.897, 1.002], [3.992, 5.628, 4.899], [3.986, 7.052, 6.889], [6.005, 8.469, 6.881], [6.013, 9.896, 4.888], [0.002, 0.047, 8.902], [0.014, 1.437, 10.794], [1.934, 2.822, 10.745], [1.973, 4.243, 8.863], [0.011, 0.056, 12.702], [0.014, 1.429, 14.739], [1.982, 2.885, 14.798], [1.977, 4.24, 12.751], [0.06, 5.639, 8.902], [0.009, 7.051, 10.79], [1.933, 8.412, 10.802], [1.978, 9.895, 8.86], [0.005, 5.693, 12.704], [0.006, 7.046, 14.744], [1.983, 8.476, 14.733], [1.977, 9.893, 12.747], [3.996, 11.283, 8.852], [3.985, 1.448, 10.797], [6.06, 2.767, 10.799], [6.01, 4.251, 8.86], [3.985, 11.294, 12.757], [3.983, 1.44, 14.741], [6.008, 2.83, 14.736], [6.015, 4.245, 12.747], [3.928, 5.573, 8.854], [3.987, 7.061, 10.791], [6.058, 8.403, 10.794], [6.015, 9.897, 8.86], [3.992, 5.628, 12.757], [3.986, 7.052, 14.746], [6.005, 8.469, 14.739], [6.013, 9.896, 12.746], [7.983, 0.008, 16.702], [7.982, 1.405, 18.701], [1.998, 2.807, 18.688], [1.998, 4.24, 16.702], [7.989, 11.222, 20.651], [7.982, 1.405, 22.602], [1.998, 2.807, 22.614], [1.998, 4.246, 20.651], [7.989, 5.668, 16.702], [7.983, 7.079, 18.698], [1.998, 8.497, 18.731], [1.998, 9.891, 16.702], [7.943, 5.612, 20.651], [7.983, 7.079, 22.604], [1.998, 8.497, 22.571], [1.998, 9.891, 20.651], [4.002, 0.008, 16.702], [4.004, 1.405, 18.701], [5.993, 2.845, 18.728], [5.993, 4.242, 16.702], [3.996, 11.222, 20.651], [4.004, 1.405, 22.602], [5.993, 2.845, 22.574], [5.993, 4.241, 20.651], [3.996, 5.668, 16.702], [4.002, 7.079, 18.698], [5.993, 8.506, 18.722], [5.993, 9.892, 16.702], [4.042, 5.612, 20.651], [4.002, 7.079, 22.604], [5.993, 8.506, 22.581], [5.993, 9.89, 20.651], [7.983, 0.008, 24.6], [7.982, 1.405, 26.599], [1.998, 2.807, 26.587], [1.998, 4.24, 24.6], [7.989, 11.222, 28.55], [7.982, 1.405, 30.5], [1.998, 2.807, 30.513], [1.998, 4.246, 28.55], [7.989, 5.668, 24.6], [7.983, 7.079, 26.597], [1.998, 8.497, 26.629], [1.998, 9.891, 24.6], [7.943, 5.612, 28.55], [7.983, 7.079, 30.502], [1.998, 8.497, 30.47], [1.998, 9.891, 28.55], [4.002, 0.008, 24.6], [4.004, 1.405, 26.599], [5.993, 2.845, 26.626], [5.993, 4.242, 24.6], [3.996, 11.222, 28.55], [4.004, 1.405, 30.5], [5.993, 2.845, 30.473], [5.993, 4.241, 28.55], [3.996, 5.668, 24.6], [4.002, 7.079, 26.597], [5.993, 8.506, 26.62], [5.993, 9.892, 24.6], [4.042, 5.612, 28.55], [4.002, 7.079, 30.502], [5.993, 8.506, 30.479], [5.993, 9.89, 28.55]]}, "superlattice_after_relaxing": {"cell_A": [[7.99, 0.0, 0.0], [0.0, 11.3, 0.0], [0.0, 0.0, 31.512]], "symbols": ["Zn", "S", "Zn", "S", "Zn", "Se", "Zn", "Se", "Zn", "S", "Zn", "Se", "Zn", "Se", "Zn", "Se", "Zn", "Se", "Zn", "Se", "Zn", "Se", "Zn", "Se", "Zn", "Se", "Zn", "Se", "Zn", "Se", "Zn", "Se", "Zn", "S", "Zn", "S", "Zn", "Se", "Zn", "Se", "Zn", "S", "Zn", "Se", "Zn", "Se", "Zn", "Se", "Zn", "Se", "Zn", "Se", "Zn", "Se", "Zn", "Se", "Zn", "Se", "Zn", "Se", "Zn", "Se", "Zn", "Se", "Ga", "As", "Ga", "As", "Ga", "As", "Ga", "As", "Ga", "As", "Ga", "As", "Ga", "As", "Ga", "P", "Ga", "As", "Ga", "As", "Ga", "As", "Ga", "P", "Ga", "As", "Ga", "As", "Ga", "As", "Ga", "P", "Ga", "As", "Ga", "As", "Ga", "As", "Ga", "As", "Ga", "As", "Ga", "As", "Ga", "As", "Ga", "P", "Ga", "As", "Ga", "As", "Ga", "As", "Ga", "P", "Ga", "As", "Ga", "As", "Ga", "As", "Ga", "P"], "positions_A": [[-0.005, 0.05, 1.0], [0.014, 1.372, 2.945], [1.936, 2.75, 2.87], [1.976, 4.185, 0.983], [0.008, -0.013, 4.841], [0.012, 1.362, 6.871], [1.984, 2.813, 6.91], [1.978, 4.172, 4.87], [0.073, 5.652, 0.973], [0.014, 6.976, 2.935], [1.934, 8.337, 2.915], [1.978, 9.849, 0.968], [0.007, 5.62, 4.841], [0.006, 6.978, 6.874], [1.984, 8.41, 6.85], [1.977, 9.826, 4.859], [4.003, 11.277, 0.946], [3.986, 1.378, 2.941], [6.061, 2.698, 2.91], [6.012, 4.212, 0.966], [3.988, 11.223, 4.893], [3.983, 1.368, 6.874], [6.005, 2.763, 6.855], [6.014, 4.177, 4.861], [3.92, 5.58, 0.921], [3.986, 6.984, 2.929], [6.062, 8.313, 2.921], [6.015, 9.845, 0.996], [3.991, 5.557, 4.893], [3.985, 6.983, 6.877], [6.003, 8.398, 6.855], [6.013, 9.824, 4.862], [0.002, -0.029, 8.885], [0.015, 1.367, 10.773], [1.936, 2.748, 10.702], [1.973, 4.173, 8.827], [0.005, -0.029, 12.669], [-0.001, 1.373, 14.699], [1.988, 2.836, 14.763], [1.975, 4.164, 12.697], [0.058, 5.564, 8.881], [0.012, 6.974, 10.772], [1.934, 8.338, 10.79], [1.979, 9.821, 8.842], [0.005, 5.613, 12.683], [0.002, 7.022, 14.704], [1.99, 8.484, 14.802], [1.974, 9.815, 12.735], [3.998, 11.208, 8.838], [3.986, 1.373, 10.784], [6.061, 2.698, 10.783], [6.008, 4.179, 8.841], [3.991, 11.195, 12.727], [3.995, 1.375, 14.704], [6.001, 2.832, 14.801], [6.019, 4.165, 12.739], [3.925, 5.503, 8.838], [3.988, 6.981, 10.783], [6.062, 8.319, 10.766], [6.015, 9.82, 8.836], [3.995, 5.536, 12.744], [3.996, 7.025, 14.71], [6.003, 8.481, 14.78], [6.017, 9.813, 12.71], [7.985, 0.005, 16.77], [7.981, 1.482, 18.707], [1.996, 2.888, 18.701], [2.0, 4.277, 16.695], [7.99, 11.297, 20.665], [7.983, 1.479, 22.617], [1.996, 2.884, 22.643], [1.996, 4.316, 20.673], [7.99, 5.663, 16.782], [7.981, 7.162, 18.709], [1.997, 8.578, 18.766], [2.0, 9.928, 16.729], [7.942, 5.684, 20.661], [7.983, 7.148, 22.617], [1.996, 8.565, 22.596], [1.996, 9.963, 20.684], [3.999, 0.018, 16.774], [4.003, 1.485, 18.715], [5.992, 2.926, 18.761], [5.99, 4.277, 16.73], [3.993, 11.296, 20.667], [4.001, 1.48, 22.616], [5.992, 2.916, 22.6], [5.992, 4.311, 20.683], [3.995, 5.672, 16.785], [4.003, 7.163, 18.715], [5.992, 8.597, 18.748], [5.989, 9.925, 16.706], [4.041, 5.682, 20.663], [4.001, 7.149, 22.616], [5.992, 8.576, 22.604], [5.992, 9.965, 20.682], [7.984, 0.081, 24.615], [7.98, 1.472, 26.618], [1.996, 2.875, 26.623], [1.996, 4.312, 24.634], [7.992, 11.307, 28.583], [7.984, 1.452, 30.554], [1.993, 2.841, 30.509], [2.0, 4.327, 28.585], [7.988, 5.74, 24.616], [7.981, 7.152, 26.612], [1.997, 8.569, 26.639], [1.996, 9.963, 24.617], [7.943, 5.69, 28.57], [7.992, 7.103, 30.548], [1.995, 8.494, 30.389], [1.999, 9.974, 28.554], [4.0, 0.08, 24.611], [4.004, 1.475, 26.608], [5.993, 2.915, 26.638], [5.992, 4.314, 24.619], [3.992, 11.318, 28.573], [4.0, 1.451, 30.55], [5.995, 2.851, 30.406], [5.99, 4.319, 28.554], [3.996, 5.738, 24.613], [4.003, 7.154, 26.602], [5.993, 8.584, 26.642], [5.992, 9.966, 24.621], [4.043, 5.7, 28.56], [3.994, 7.101, 30.544], [5.996, 8.495, 30.427], [5.99, 9.97, 28.576]]}, "run_times": ["r²SCAN+rVV10 relaxation of a strained layer in VASP, 2 runs (32 atoms): 1,449 to 2,042 s each on 16 vCPUs (AMD EPYC, Intel Xeon).", "r²SCAN and HSE06 levels of a strained layer in VASP, 2 runs (32 atoms): 1,465 to 1,776 s each on 16 vCPUs (AMD EPYC, Intel Xeon).", "r²SCAN levels of a strained layer, without and with spin–orbit coupling, in VASP, 2 runs (32 atoms): 381 to 640 s each on 16 vCPUs (AMD EPYC, Intel Xeon).", "r²SCAN relaxation of the superlattice in VASP (128 atoms): 2,747 s on 60 vCPUs (Intel Xeon)."]}